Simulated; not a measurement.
{"reaction": "Mo(iPrCp)2H2 + H2 → Mo(iPrCp)H3 + iPrCpH", "what": "Exchange of iPrCp in dihydridobis(isopropylcyclopentadienyl)molybdenum with H2, in the gas", "ligands": {"iPrCp": "isopropylcyclopentadienyl"}, "about": "Each species is calculated as one uncharged molecule in vacuum, in its lowest form found, whatever its form in a real solid, liquid or vapour. Molecules are chosen to fill series, and some have never been made.", "series": ["Exchange of X in MoH2X2 with H2, in the gas"], "method": {"program": "The DFT code, in Gaussian basis sets, with all electrons and scalar relativity (X2C).", "structures": "Shapes, conformers and spins were searched with the learned potential OrbMol-v2. The lowest few of each spin were then relaxed in PBE0-D3(BJ), which also gave the harmonic vibrations. That used x2c-TZVPPall on C and H, and the energies' basis on other atoms.", "energies": "Single points on those structures, each with a search for lower electronic states, in x2c-TZVPPall (quadruple zeta from K on) with added diffuse functions, and with no counterpoise correction. Open shells are unrestricted, and so is a singlet where that lowers it. Each species has the spin that is lowest in ωB97M-V, which is the main method. ωB97M(2) is a double hybrid. Its second-order term can fail badly for a partly filled d shell, above all in the first row.", "CCSD(T)": "On restricted Hartree–Fock orbitals, in x2c-TZVPPall, plus MP2's change on going to x2c-QZVPPall with added diffuse functions. Hf to Hg instead have cc-pwCVTZ-PP and cc-pwCVQZ-PP, with core potentials. The valence is correlated, with any shells just under it, and the rest is frozen. It isn't extrapolated to a complete basis.", "thermal_terms": "An ideal gas at 1 bar, of rigid rotors with PBE0-D3(BJ)'s unscaled harmonic vibrations. The entropy of modes under about 100 cm⁻¹ is damped by Grimme's formula. Only one conformer counts, so entropies and free energies of floppy molecules are rough. All the methods share these terms, and the spin–orbit shift.", "charges_and_bond_orders": "Intrinsic charges and spin populations come from the DFT code's own form of intrinsic atomic orbitals, and bond orders are Wiberg–Mayer indices in similar orbitals.", "spin_orbit_coupling": "Its shift is that of self-consistent two-component PBE0, in a triple-zeta basis with spin–orbit core potentials on heavy atoms. A light degenerate radical has its first-order lowering instead, and a free F, Cl or Br atom has its hydride's shift plus that lowering (an atom's from the DFT code's built-in PBE atom)."}, "check_against_measurements": "This reaction counts as unchecked, as the check had too few cases like it. On 30 measured exchange enthalpies (nearly all the mean, per ligand, of replacing all of a centre's halides, methyls or hydrides with HF or water), ωB97M-V is off by a mean of 5 kJ/mol (11%), and passes the marks that were set beforehand.", "check_of_the_search": "Of 139 random reactions that were searched again, with 2.5 times the effort and other random starts, 0 of 263 species and 2 of 32 saddles came out over 4 kJ/mol lower. The largest fall in a barrier was 41 kJ/mol (13%). The reaction enthalpies moved by a mean of 0.1 kJ/mol (0.04%). That leaves out 1 whose repeat hadn't ended.", "doubts": ["Some of these results are doubtful; see the notes after them."], "products_less_reactants": {"enthalpy_at_298_K_kJ_per_mol": {"ωB97M-V": 323.6, "PBE0-D3(BJ)": 319.1, "r²SCAN-D4": 314.9, "ωB97M(2)": 372.6, "CCSD(T)": 355.0}, "agreement": "The 5 values agree on its sign. They span 58 kJ/mol, or 18% of ωB97M-V's.", "its_parts_kJ_per_mol": {"ωB97M-V electronic energy": 323.1, "spin–orbit shift": -0.3, "PBE0-D3(BJ) zero-point energy": 3.2, "heating to 298 K": -2.3}, "PBE0-D3(BJ)_entropy_at_298_K_J_per_mol_K": 128, "ωB97M-V_Gibbs_energy_at_1_bar_kJ_per_mol": {"298 K": 285, "500 K": 258, "700 K": 232}, "D3(BJ)_dispersion's_part_of_PBE0's_value_kJ_per_mol": 28.3}, "barrier": {"path": "One step, in the reactant's spin, in which one molecule of the co-reactant binds to the centre, and passes a hydrogen to the leaving ligand's donor atom. No other mechanism was searched, and one may be faster. Oxidative addition followed by reductive elimination, a common path on a centre with d electrons to spare, wasn't searched. No saddle in the product's spin was searched, nor the crossing to it, so the real rate may be higher or lower by powers of ten.", "no_result": "The learned potential OrbMol-v2 found a saddle point, but neither PBE0-D3(BJ) nor ωB97M-V gave one from it that joins these reactants and products. That doesn't show that there is none."}, "species": [{"species": "Mo(iPrCp)2H2", "name": "dihydridobis(isopropylcyclopentadienyl)molybdenum", "formula": "C16H24Mo", "spin": "singlet", "spins_tried": ["singlet", "triplet"], "starts_relaxed": {"by the learned potential": 50, "by DFT, until clearly higher": 3}, "in_PBE0-D3(BJ)": {"bonds_to_the_centre": [{"ligand": "iPrCp", "count": 1, "binds": "by 5 of its 5 possible donor atoms", "distances_Å": {"Mo–C": [2.226, 2.258, 2.271, 2.308, 2.342]}, "sum_of_those_bonds'_orders": 1.71, "ligand's_intrinsic_charge_e": -0.2}, {"ligand": "iPrCp", "count": 1, "binds": "by 5 of its 5 possible donor atoms", "distances_Å": {"Mo–C": [2.224, 2.261, 2.263, 2.314, 2.332]}, "sum_of_those_bonds'_orders": 1.71, "ligand's_intrinsic_charge_e": -0.2}, {"ligand": "H", "count": 2, "distances_Å": {"Mo–H": 1.675}, "bond_order": 0.76, "relaxed_force_constant_N_per_m": 213, "ligand's_intrinsic_charge_e": -0.12}], "angles_degrees": {"H–Mo–H": [76], "H–Mo–iPrCp": [100, 101], "iPrCp–Mo–iPrCp": [153]}, "centre's_charge_e": {"intrinsic": 0.65, "Bader": 1.29}, "dipole_moment_D": 1.0, "highest_filled_level_eV": -4.84, "orbital_gap_eV": 4.55, "zero_point_energy_kJ_per_mol": 930.6, "entropy_at_298_K_J_per_mol_K": 550, "strongest_harmonic_infrared_bands_[cm⁻¹,km/mol]": [[777, 46], [3045, 72], [3119, 48], [3126, 97], [3133, 46]], "atoms_Å": "Mo 0.000 0.000 0.000; C 1.798 -1.098 0.849; C 1.303 -0.306 1.921; C 0.902 -0.804 3.282; C 0.362 -2.226 3.256; C -0.070 0.128 3.988; C 1.390 1.050 1.514; C 1.948 1.122 0.211; C 2.206 -0.219 -0.198; H 1.891 -2.171 0.850; H 1.833 -0.817 3.866; H 0.136 -2.562 4.269; H -0.555 -2.269 2.663; H 1.077 -2.929 2.825; H -0.300 -0.253 4.985; H -0.999 0.203 3.421; H 0.338 1.133 4.105; H 1.079 1.897 2.101; H 2.176 2.023 -0.333; H 2.658 -0.521 -1.129; C -0.947 -1.569 -1.328; C -2.034 -0.844 -0.769; C -3.161 -1.450 0.016; C -3.879 -0.440 0.896; C -4.137 -2.128 -0.944; C -1.915 0.500 -1.198; C -0.772 0.630 -2.029; C -0.175 -0.663 -2.116; H -0.780 -2.628 -1.215; H -2.726 -2.220 0.660; H -3.178 0.068 1.558; H -4.388 0.315 0.291; H -4.638 -0.937 1.503; H -3.636 -2.881 -1.555; H -4.942 -2.617 -0.392; H -4.587 -1.395 -1.618; H -2.582 1.302 -0.929; H -0.453 1.527 -2.533; H 0.694 -0.919 -2.700; H -0.749 1.361 0.626; H -0.923 -0.592 1.259"}}, {"species": "H2", "name": "hydrogen", "formula": "H2", "smiles": "[H][H]", "spin": "singlet"}, {"species": "Mo(iPrCp)H3", "name": "trihydrido(isopropylcyclopentadienyl)molybdenum", "formula": "C8H14Mo", "spin": "triplet", "⟨S²⟩_in_ωB97M-V": 2.013, "spins_tried": ["singlet", "triplet"], "electronic_energies_of_other_low_spins_over_this_one_kJ_per_mol": {"singlet": {"ωB97M-V": 3.2, "PBE0-D3(BJ)": 10.6, "r²SCAN-D4": 10.4, "ωB97M(2)": -11.5}}, "starts_relaxed": {"by the learned potential": 66, "by DFT, until clearly higher": 7}, "in_PBE0-D3(BJ)": {"bonds_to_the_centre": [{"ligand": "iPrCp", "count": 1, "binds": "by 5 of its 5 possible donor atoms", "distances_Å": {"Mo–C": [2.276, 2.319, 2.324, 2.352, 2.353]}, "sum_of_those_bonds'_orders": 1.49, "ligand's_intrinsic_charge_e": -0.16}, {"ligand": "H", "count": 3, "distances_Å": {"Mo–H": 1.709}, "bond_order": 0.73, "relaxed_force_constant_N_per_m": 188, "ligand's_intrinsic_charge_e": -0.22}], "angles_degrees": {"H–Mo–H": [63, 125], "H–Mo–iPrCp": [114, 115, 167]}, "centre's_charge_e": {"intrinsic": 0.77, "Bader": 1.27}, "centre's_intrinsic_spin_population": 2.05, "dipole_moment_D": 3.63, "highest_filled_level_eV": -6.13, "orbital_gap_eV": 4.15, "zero_point_energy_kJ_per_mol": 493.9, "entropy_at_298_K_J_per_mol_K": 439, "strongest_harmonic_infrared_bands_[cm⁻¹,km/mol]": [[282, 54], [748, 166], [1852, 198], [1890, 186], [3130, 46]], "atoms_Å": "Mo 0.000 0.000 0.000; C 1.721 0.216 -1.539; C 2.234 -0.303 -0.313; C 3.262 0.328 0.580; C 4.658 -0.120 0.151; C 3.159 1.846 0.613; C 1.677 -1.603 -0.137; C 0.797 -1.855 -1.208; C 0.826 -0.730 -2.077; H 1.955 1.178 -1.965; H 3.080 -0.050 1.591; H 4.881 0.234 -0.858; H 4.746 -1.208 0.153; H 5.414 0.285 0.827; H 2.160 2.174 0.906; H 3.879 2.258 1.322; H 3.381 2.276 -0.367; H 1.878 -2.261 0.693; H 0.195 -2.741 -1.341; H 0.251 -0.615 -2.983; H -0.299 1.637 -0.390; H -0.942 0.893 1.109; H -0.267 -0.711 1.531"}}, {"species": "iPrCpH", "name": "1-isopropylcyclopentadiene", "formula": "C8H12", "smiles": "CC(C)C1=CC=CC1", "spin": "singlet"}], "notes_on_the_results": {"doubts": ["ωB97M-V's reaction energy is 31 kJ/mol below CCSD(T)'s 354 (both electronic), so the main value is unsure.", "The reaction energy by ωB97M(2) lies 49 kJ/mol outside the range of ωB97M-V, PBE0-D3(BJ) and r²SCAN-D4. Either side may be wrong, as where one determinant describes a species badly.", "The methods disagree on the spin of Mo(iPrCp)H3: the singlet is lower in ωB97M(2). Every value is for the triplet."]}, "run_times": ["search over shapes, conformers and spins, with the learned potential OrbMol-v2, 4 runs (2 to 41 atoms): 10 to 524 s each on 4 vCPUs (AMD EPYC).", "PBE0-D3(BJ) relaxations and vibrations, in the DFT code (41 atoms): 920 s on 16 vCPUs (AMD EPYC).", "single points in four functionals, with PBE0's charges and bond orders, in the DFT code (41 atoms): 604 s on 16 vCPUs (AMD EPYC).", "PBE0-D3(BJ) relaxations and vibrations, in the DFT code (2 atoms): 3 s on 4 vCPUs (AMD EPYC).", "single points in four functionals, with PBE0's charges and bond orders, in the DFT code (2 atoms): 10 s on 4 vCPUs (AMD EPYC).", "PBE0-D3(BJ) relaxations and vibrations, in the DFT code, 2 runs (20 to 23 atoms): 41 to 1,671 s each on 8 vCPUs (AMD EPYC).", "single points in four functionals, with PBE0's charges and bond orders, in the DFT code, 3 runs (20 to 23 atoms): 46 to 976 s each on 8 vCPUs (AMD EPYC).", "PBE0 single points without and with spin–orbit coupling, in the DFT code (41 atoms): 26 s on 16 vCPUs (AMD EPYC).", "CCSD(T) in a triple-zeta basis, and MP2 in a quadruple-zeta one, in the DFT code, 2 runs (23 to 41 atoms): 89 to 220 s each on one H200.", "PBE0 single points without and with spin–orbit coupling, in the DFT code (2 atoms): 3 s on 4 vCPUs (AMD EPYC).", "CCSD(T) in a triple-zeta basis, and MP2 in a quadruple-zeta one, in the DFT code (2 atoms): 3 s on 4 vCPUs (AMD EPYC).", "PBE0 single points without and with spin–orbit coupling, in the DFT code, 2 runs (20 to 23 atoms): 9 to 110 s each on 8 vCPUs (AMD EPYC).", "CCSD(T) in a triple-zeta basis, and MP2 in a quadruple-zeta one, in the DFT code (20 atoms): 212 s on 16 vCPUs (AMD EPYC).", "search for the saddle point, with the learned potential OrbMol-v2 (43 atoms): 1,652 s on 4 vCPUs (AMD EPYC).", "PBE0-D3(BJ) saddle search and vibrations, in the DFT code (43 atoms): 2,064 s on 16 vCPUs (AMD EPYC).", "ωB97M-V saddle search, relaxations and vibrations, in the DFT code (43 atoms): 80 s on one H200."]}